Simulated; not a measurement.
{"title": "Selective deposition: Ru(EtCp)₂ [bis(ethylcyclopentadienyl)ruthenium] on a layer of the inhibitor IMe [1,3-dimethylimidazol-2-ylidene] on bare Ru(0001)", "layer": {"each_molecule_binds_by": "IMe → C₅H₇N₂* + ½ H₂", "molecules_in_the_full_cell": 6, "molecules_per_nm2": 3.8, "note": "The layer is taken as given here, whether or not it would form and last at a process's temperature."}, "notation": "A star marks what is bound to the surface, and an inhibitor's group is written as its formula in square brackets.", "series": [{"series": "Selective deposition: Ru(EtCp)₂ [bis(ethylcyclopentadienyl)ruthenium] on a layer of IMe [1,3-dimethylimidazol-2-ylidene] on each surface", "what_changes": "the surface"}, {"series": "Selective deposition: each precursor on a layer of IMe [1,3-dimethylimidazol-2-ylidene] on bare Ru(0001)", "what_changes": "the precursor"}, {"series": "Selective deposition: Ru(EtCp)₂ [bis(ethylcyclopentadienyl)ruthenium] on a layer of each inhibitor on bare Ru(0001)", "what_changes": "the inhibitor"}], "method": {"slab": "The slab was cut from the bulk crystal, with 4 atomic layers. The lowest 2 are held at the bulk's places. Its pattern was then repeated in a wider cell. Learned potentials proposed the layer's packing. For this record DFT relaxed all but the 50 held atoms of the slab's 184 (Ru₁₀₀C₃₀H₄₂N₁₂), in a periodic cell of 13.49 by 13.49 Å at 120° (1.57 nm²) that is 30 Å high. Those atoms and that height are the full layer's.", "dft": "Plane-wave PAW DFT, with a cutoff of 510 eV (around which the plane waves fade out), a 2×2 mesh of k-points shifted from Γ by 0.5 and 0.5 of a step, Gaussian smearing of 0.2 eV and a dipole correction. Each gas is one molecule in a box, at the same cutoff. Structures were converged on r²SCAN+rVV10's own forces, to 0.05 eV/Å, or at worst 0.1, unless a doubt says otherwise, by our optimiser, in which a learned potential only chooses the next point. Each energy is then a single point with a search for lower electronic states, magnetic ones included. The values in optB88-vdW and rev-vdW-DF2 are such single points on r²SCAN+rVV10's structures, and not those methods' own minima or saddles.", "search": "The structures were proposed by the potential PET-MAD (PET-MAD-S 1.6, learned from r²SCAN without spin), with D3(BJ) added. For binding, the whole precursor was dropped on the layer from up to 26 starts, and the lowest were briefly annealed with the layer. A reaction's own start counts as bound too, unless the potential's way in to it has a hump that would hinder it. A lower start behind such a hump is noted, or listed as a reaction if it binds by over 1.8 eV. Each search's energies count from the lowest, in DFT, of a few forms of the layer alone, among them any lower one that it had itself made. These reactions were searched, unless a note says otherwise: the sort that is fastest on the clean face and up to two others, at the roomiest places that the layer leaves, and the likeliest of a few sorts of attack on the inhibitor. For each, the precursor was lowered into the layer from up to 26 starts, held with its bonds half made, and annealed. The lowest structures were climbed to saddles, or scanned along those bonds. Where the top was low, the precursor was also drawn back out by stages, to look for a higher point on its way in. DFT then converged the best path's top and its products, but didn't follow the path between them. A saddle has a negative curvature in DFT along the reacting bonds, and may have soft unstable motions besides. Where none was reached, the top is a structure that springs held, without the springs' energy, which can lie above or below the true saddle. Where the way in has a top too, the values are for the one whose free energy at 500 K is estimated to be higher, and each rate takes whichever is higher by its own method and temperature. A second learned potential also annealed some of the best structures, and its structure is used where DFT found that clearly lower. A lower pose or path, or another reaction altogether, may exist.", "states": "All of these are r²SCAN+rVV10's, unless a key names another method. An atom's number is its place in the cell, and a bonded neighbour is any atom within about 1.3 times the sum of the covalent radii, which at a saddle can be a mere contact. Energies count from the surface before the step, with any arriving gas far away. The dipole is the whole cell's, and is positive where its positive end is on top. The room above a site is the mean distance to the inhibitors' nearest heavy atom from points 1.5, 3 and 4.5 Å above it, each counted up to 6 Å. Positions are those of the precursor and the atoms that hold it, with the vacuum along +z.", "rates": "Rates are by transition-state theory, from each named method's energies on r²SCAN+rVV10's structures, with a value for each temperature. The spread is the range of the methods' logarithms. rev-vdW-DF2 and optB88-vdW are close kin, so their agreement shows little. Gases are ideal, with their translation, rigid rotation, symmetry number and spin. Estimated vibrations come from a rule of ours, which turns a gas's rigid motions into soft vibrations and is fitted to calculated ones, so their prefactors are only typical ones. On 919 calculated states, most of them outside that fit, it misses the free energy's thermal part by 12% on average (about 13-fold in a rate at 280 °C), and by far more with bulky ligands, so it's shifted to match a like calculated state where there is one. For a bulky precursor that is bonded or reacting on an insulator's layer, that shift instead comes from fits of ours to how tightly its structure is held, made on about 4,000 calculated states. With each face left out in turn, they miss those states' thermal part by 5% on average (about threefold in a rate at 250 °C). They're less sure in the most crowded states, and at a top that is no saddle. On a conductor's layer the same fits are used, and are less sure, since they were made on insulators. They're corrected there by half of their mean miss on the clean face, for that precursor or else for others. Every site is taken to cover 0.2 nm², to match the calculated one, to ignore its neighbours and to trap each molecule that strikes it while it's empty. Desorption follows from that by detailed balance. “At once” marks a constant over kT/h, about 10¹³ s⁻¹, where this theory fails and no spread is given. A reaction's rate is how fast an unreacted site is converted for good, if that were its only reaction. A product can fall back until its by-product leaves, or until a further step uses it up, which is assumed to take a second. Only the time that a site spends unreacted is counted, so a rate can exceed that step's. An H atom that splits off an arriving molecule on a metal is assumed not to return. The rate includes the wait for a molecule, so it can't exceed the collisions, and methods that all reach that limit may still differ on the barrier. Tunnelling, other conformers and a weakly bound molecule's free gliding are left out, so the spread isn't the whole error. These are single steps on an ideal face, and not rates of growth."}, "known_errors": ["This method's transition states missed our check against measurements: r²SCAN+rVV10 put 18 of 19, mostly of small molecules on silicon and metals, lower against the gas than experiments do, and was off by 0.38 eV on average (76% of their mean size, or 3.7 decades in a rate at 250 °C), and rev-vdW-DF2 by 0.30 eV (59%). A second check judged r²SCAN+rVV10's mean errors by pass marks that we fixed beforehand. Its measurements are mostly of small molecules, and its desorptions mostly of weakly bound ones, near 200 K. The 55 free-energy barriers to desorption from metals were 22% off, mostly too high, which passes, but is no better than guessing one value for all (rev-vdW-DF2 was 30% off, mostly too low, and misses). Without Au and Ag r²SCAN+rVV10's error is 32%, which would miss. The 31 on bare oxides and graphite were 18% off, which passes (rev-vdW-DF2 was 29% off, and misses). The 20 prefactors of desorption were 1.5 decades off, mostly too high, which only just passes, but is no better than guessing one value for all. The 16 free-energy barriers to a first reaction on metals were 26% off, mostly too low, which misses (rev-vdW-DF2 was 26% off, mostly too low, and misses). The 14 free-energy barriers to a layer's decomposition on metals were 51% off, mostly too high, which misses, and is no better than guessing one value for all (rev-vdW-DF2 was 50% off, and misses). The worst was four times too high, in a perfect layer that left its fragments no free site, and 3 more layers gave no value. The 10 chances that a precursor reacts at a collision were 4.2 decades off, too high in 8, which misses, and is no better than guessing one value for all (rev-vdW-DF2 was 4.0 decades off, too high in 8, and misses). About half of those references are our estimates from the dose that saturates a face, whereas the calculation is for its best site. The 12 chances that H₂ or CH₄ reacts at a collision with a metal were 1.6 decades off, too high in 12, which passes (rev-vdW-DF2 was 1.0 decades off, too high in 10, and passes). The 43 full layers' densities were 27% off, which misses. On metals the outcome was right for 42 of 43 molecules that react on heating, and 18 of 27 that leave whole, which misses. Another 5 of its slowest cases hadn't ended. No rate was checked for a precursor of Mo, Ru or Hf, on a native oxide, or for any precursor on a layer.", "The layer is one packing in a small periodic cell, on an ideal slab, and a missing molecule repeats in every cell. A real layer has a range of gaps, and boundaries and dirt, and can spread aside to make room. A co-reactant can also change it, as by hydrolysing a silane's remaining ligands. So these numbers don't say whether a real film grows. No barrier in a layer has been checked against a measurement.", "Forty cases on layers were searched again, from another seed and with twice the effort. In r²SCAN+rVV10, 76 bound states moved by 0.06 eV on average (5% of the binding), and three were lower by 0.2 to 0.9 eV. 126 reactions' tops moved by 0.15 eV (13% of their mean distance from the gas's level): 12 were lower by 0.2 to 1.3 eV, and 14 higher by 0.2 to 1.0. So the fastest rate at 250 °C moved over a hundredfold on 17 of 75 faces. Both searches share their potentials and their rules for sites, and can miss the same path.", "Outside the rates, energies are electronic ones, extrapolated to no smearing, with no zero-point, thermal or entropy terms and no spin–orbit coupling. They hold for this slab and coverage, and the slab's size wasn't varied for this case.", "These are calculated steps on ideal slabs, and no forecast of whether or where a film grows, even where the methods agree. A rule that we built on such steps called 22 of 50 published cases of selective deposition rightly (44%), where always saying “no selectivity” gets 25."], "on_the_full_layer": {"the_layer_alone": {"room_above_the_roomiest_site_Å": 2.3, "work_function_eV": 1.95, "dipole_e_Å": 2.77}, "binding": {"value": {"quantity": "adsorption energy of the whole precursor, which is negative where it binds", "eV": {"r²SCAN+rVV10": -0.75, "optB88-vdW": -0.83, "rev-vdW-DF2": -0.59}, "agreement": "The slab's 3 methods with dispersion agree on the sign, and span 0.24 eV, or 32% of r²SCAN+rVV10's value."}, "held_by": "no bond or hydrogen bond, going by distances", "shortest_distances_Å": {"its Ru to an inhibitor's H": 3.04}, "height_of_its_Ru_above_the_undisturbed_layer's_highest_heavy_atom_Å": 2.9, "bader_charge_of_the_bound_molecule_e": 0.0}, "reactions": [{"sort": "scission of one of its C–H bonds", "equation": "Ru(EtCp)₂ → C₁₄H₁₇Ru* + H*, by C–H scission", "outcome": "DFT converged a saddle, which in the learned potential leads from the whole precursor to the products.", "doubts": ["Its way in between the inhibitors wasn't followed all the way from the gas, and may have a higher point."], "values": [{"quantity": "energy of the saddle, from the layer and the gas apart", "eV": {"r²SCAN+rVV10": 2.22, "optB88-vdW": 2.35, "rev-vdW-DF2": 2.46}, "agreement": "The slab's 3 methods with dispersion agree on the sign, and span 0.24 eV, or 11% of r²SCAN+rVV10's value."}, {"quantity": "barrier, from the bound precursor to the saddle", "eV": {"r²SCAN+rVV10": 2.96, "optB88-vdW": 3.18, "rev-vdW-DF2": 3.06}, "agreement": "The slab's 3 methods with dispersion span 0.22 eV, or 7% of r²SCAN+rVV10's value."}, {"quantity": "that top less the same reaction's on the clean face, each from its own reactants apart, in its own cell and at its own best site, which needn't be the same one", "eV": {"r²SCAN+rVV10": 5.16, "optB88-vdW": 4.75, "rev-vdW-DF2": 4.98}, "agreement": "The slab's 3 methods with dispersion agree on the sign, and span 0.41 eV, or 8% of r²SCAN+rVV10's value."}, {"quantity": "reaction energy with all the products on the surface, from the layer and the gas apart", "eV": {"r²SCAN+rVV10": 1.84, "optB88-vdW": 2.04, "rev-vdW-DF2": 2.16}, "agreement": "The slab's 3 methods with dispersion agree on the sign, and span 0.32 eV, or 17% of r²SCAN+rVV10's value."}], "states": [{"state": "the reaction's top", "energy_eV": 2.22, "lengths_Å": {"C189–H196": 1.69, "H196–Ru87": 1.73, "C189–Ru87": 2.42}, "height_of_its_Ru_above_the_undisturbed_layer's_highest_heavy_atom_Å": 2.6, "bonded_neighbours_Å": {"Ru87": "H196 1.73, C189 2.42, 9 Ru at 2.67 to 2.77", "C189": "H197 1.07, H198 1.08, C188 1.54, Ru87 2.42", "H196": "Ru87 1.73, Ru86 2.00"}, "bader_charges_e": {"Ru87": 0.09, "C189": -0.15, "H196": -0.06}, "work_function_eV": 2.05, "dipole_e_Å": 2.68}, {"state": "the products on the surface", "energy_eV": 1.84, "lengths_Å": {"C189–H196": 2.37, "H196–Ru87": 1.81, "C189–Ru87": 2.23}, "height_of_its_Ru_above_the_undisturbed_layer's_highest_heavy_atom_Å": 2.4, "bonded_neighbours_Å": {"Ru87": "H196 1.81, C189 2.23, 9 Ru at 2.71 to 2.83", "C189": "H197 1.08, H198 1.09, C188 1.54, Ru87 2.23", "H196": "Ru87 1.81, Ru86 1.81, Ru82 1.87"}, "bader_charges_e": {"Ru87": 0.19, "C189": -0.15, "H196": -0.24}, "work_function_eV": 2.04, "dipole_e_Å": 2.69}], "positions_Å": {"the reaction's top": "Ru86 9.54 5.34 12.56; Ru87 6.78 5.45 12.48; Ru185 7.56 4.66 19.38; C186 6.86 6.51 18.44; C187 6.86 5.50 17.42; C188 7.62 5.61 16.12; C189 6.70 5.68 14.88; C190 5.96 4.48 17.89; C191 5.42 4.87 19.15; C192 5.97 6.14 19.49; H193 7.46 7.41 18.41; H194 8.22 6.52 16.20; H195 8.34 4.81 16.05; H196 7.95 5.47 13.75; H197 6.23 6.64 14.85; H198 5.90 4.96 14.98; H199 5.67 3.59 17.36; H200 4.70 4.31 19.74; H201 5.77 6.71 20.39; C202 8.10 3.69 21.24; C203 8.38 2.79 20.16; C204 7.90 1.38 20.04; C205 8.71 0.42 20.92; C206 9.36 3.42 19.33; C207 9.68 4.70 19.89; C208 8.90 4.86 21.08; H209 7.40 3.50 22.05; H210 6.84 1.32 20.32; H211 7.97 1.06 19.00; H212 8.66 0.71 21.97; H213 9.77 0.44 20.62; H214 8.35 -0.60 20.82; H215 9.78 2.98 18.44; H216 10.36 5.43 19.49; H217 8.90 5.72 21.72"}}], "not_searched": ["No attack on the inhibitor was searched, since none of the usual sorts suits it and this precursor.", "The clean face's reaction Ru(EtCp)₂ → Ru(EtCp)* + EtCp* wasn't searched here."], "rates": {"celsius": [150, 250, 350], "gas_pressure_Pa": 10, "log10_collisions_with_a_site_per_second": [4.2, 4.1, 4.1], "the_whole_molecule": {"vibrations": "estimated", "entropy_of_adsorption_J_per_mol_K_at_250_C_and_1_bar": -198, "desorption": {"log10_prefactor_per_second_at_250_C": 18.2, "arrhenius_activation_energy_eV_at_250_C": {"r²SCAN+rVV10": 0.63, "optB88-vdW": 0.72}, "log10_rate_constant_per_second": {"r²SCAN+rVV10": [10.7, 12.2, "at once"], "rev-vdW-DF2": [12.5, "at once", "at once"], "optB88-vdW": [9.7, 11.3, 12.4], "spread": [2.8, null, null]}}, "log10_share_of_sites_taken_if_it_did_not_react": {"r²SCAN+rVV10": [-6.5, -8.0, -9.0], "rev-vdW-DF2": [-8.3, -9.5, -10.3], "optB88-vdW": [-5.5, -7.2, -8.3], "spread": [2.8, 2.3, 2.0]}}, "reactions": [{"equation": "Ru(EtCp)₂ → C₁₄H₁₇Ru* + H*, by C–H scission", "note": "By r²SCAN+rVV10 at 150 °C its H could return within a second, so its rate holds only if that H is carried off.", "vibrations": "estimated", "over_its_transition_state_from_the_bound_molecule": {"log10_prefactor_per_second_at_250_C": 12.2, "arrhenius_activation_energy_eV_at_250_C": {"r²SCAN+rVV10": 2.76, "rev-vdW-DF2": 2.86, "optB88-vdW": 2.98}, "log10_rate_constant_per_second": {"r²SCAN+rVV10": [-20.7, -14.4, -10.1], "rev-vdW-DF2": [-21.8, -15.3, -10.9], "optB88-vdW": [-23.3, -16.5, -11.9], "spread": [2.6, 2.1, 1.8]}}, "log10_reverse_rate_constant_per_second": {"r²SCAN+rVV10": [9.1, 9.8, 10.4], "rev-vdW-DF2": [9.9, 10.5, 11.0], "optB88-vdW": [9.8, 10.4, 10.9], "spread": [0.8, 0.7, 0.6]}, "log10_chance_that_a_colliding_molecule_reacts_before_it_leaves": {"r²SCAN+rVV10": [-31.4, -26.6, -23.3], "rev-vdW-DF2": [-34.3, -29.0, -25.3], "optB88-vdW": [-33.0, -27.9, -24.4], "spread": [2.9, 2.4, 2.0]}, "log10_rate_per_site_per_second": {"r²SCAN+rVV10": [-27.2, -22.4, -19.2], "rev-vdW-DF2": [-30.2, -24.8, -21.2], "optB88-vdW": [-28.8, -23.7, -20.3], "spread": [3.0, 2.4, 2.0]}}]}}, "on_the_layer_with_one_molecule_missing": {"the_layer_alone": {"room_above_the_roomiest_site_Å": 2.7, "work_function_eV": 2.21, "dipole_e_Å": 2.56}, "binding": {"value": {"quantity": "adsorption energy of the whole precursor, which is negative where it binds", "eV": {"r²SCAN+rVV10": -1.02, "optB88-vdW": -1.19, "rev-vdW-DF2": -0.85}, "agreement": "The slab's 3 methods with dispersion agree on the sign, and span 0.34 eV, or 33% of r²SCAN+rVV10's value."}, "held_by": "no bond or hydrogen bond, going by distances", "shortest_distances_Å": {"its H to an inhibitor's H": 2.17}, "height_of_its_Ru_above_the_undisturbed_layer's_highest_heavy_atom_Å": 2.1, "bader_charge_of_the_bound_molecule_e": -0.04}, "reactions": [{"sort": "scission of one of its C–H bonds", "equation": "Ru(EtCp)₂ → C₁₄H₁₇Ru* + H*, by C–H scission", "outcome": "DFT converged a saddle, which in the learned potential leads from the whole precursor to the products. On the way in between the inhibitors, the potential found no hump that lay above both its own top of the reaction and a level 1.1 eV under the gas.", "values": [{"quantity": "energy of the saddle, from the layer and the gas apart", "eV": {"r²SCAN+rVV10": 0.04, "optB88-vdW": 0.19, "rev-vdW-DF2": 0.41}, "agreement": "The slab's 3 methods with dispersion agree on the sign, and span 0.37 eV, about a value near zero."}, {"quantity": "barrier, from the bound precursor to the saddle", "eV": {"r²SCAN+rVV10": 1.06, "optB88-vdW": 1.38, "rev-vdW-DF2": 1.26}, "agreement": "The slab's 3 methods with dispersion span 0.32 eV, or 30% of r²SCAN+rVV10's value."}, {"quantity": "that top less the same reaction's on the clean face, each from its own reactants apart, in its own cell and at its own best site, which needn't be the same one", "eV": {"r²SCAN+rVV10": 2.99, "optB88-vdW": 2.59, "rev-vdW-DF2": 2.93}, "agreement": "The slab's 3 methods with dispersion agree on the sign, and span 0.40 eV, or 13% of r²SCAN+rVV10's value."}, {"quantity": "reaction energy with all the products on the surface, from the layer and the gas apart", "eV": {"r²SCAN+rVV10": -0.63, "optB88-vdW": -0.4, "rev-vdW-DF2": -0.17}, "agreement": "The slab's 3 methods with dispersion agree on the sign, and span 0.46 eV, or 73% of r²SCAN+rVV10's value."}], "states": [{"state": "the reaction's top", "energy_eV": 0.04, "lengths_Å": {"C177–H186": 1.49, "H186–Ru86": 1.69, "C177–Ru86": 2.2}, "height_of_its_Ru_above_the_undisturbed_layer's_highest_heavy_atom_Å": -0.1, "bonded_neighbours_Å": {"Ru86": "H186 1.69, C177 2.20, 9 Ru at 2.66 to 2.78", "C177": "C178 1.44, C176 1.45, Ru86 2.20, Ru171 2.33", "H186": "Ru86 1.69"}, "bader_charges_e": {"Ru86": 0.08, "C177": -0.24, "H186": -0.01}, "work_function_eV": 2.32, "dipole_e_Å": 2.45}, {"state": "the products on the surface", "energy_eV": -0.63, "lengths_Å": {"C177–H186": 3.59, "H186–Ru86": 3.3, "C177–Ru86": 2.15}, "height_of_its_Ru_above_the_undisturbed_layer's_highest_heavy_atom_Å": -0.2, "bonded_neighbours_Å": {"Ru86": "C177 2.15, 9 Ru at 2.65 to 2.74", "C177": "C178 1.44, C176 1.45, Ru86 2.15, Ru171 2.34", "H186": "Ru90 1.89, Ru94 1.89, Ru95 1.91"}, "bader_charges_e": {"Ru86": 0.14, "C177": -0.27, "H186": -0.31}, "work_function_eV": 2.41, "dipole_e_Å": 2.37}], "positions_Å": {"the reaction's top": "Ru86 9.44 5.39 12.53; Ru171 10.40 5.65 16.68; C172 10.02 3.53 16.53; C173 8.81 4.23 16.83; C174 7.96 4.10 18.07; C175 8.68 3.44 19.24; C176 8.54 5.09 15.71; C177 9.52 4.89 14.66; C178 10.47 3.98 15.25; H179 10.52 2.81 17.16; H180 7.60 5.09 18.35; H181 7.06 3.52 17.85; H182 8.94 2.41 19.01; H183 8.05 3.43 20.13; H184 9.60 3.98 19.48; H185 7.66 5.71 15.64; H186 10.29 5.90 13.89; H187 11.38 3.66 14.75; C188 10.64 7.81 17.06; C189 10.23 7.15 18.27; C190 9.04 7.47 19.11; C191 9.21 8.78 19.88; C192 11.26 6.21 18.60; C193 12.28 6.28 17.61; C194 11.89 7.26 16.65; H195 10.09 8.58 16.55; H196 8.15 7.53 18.47; H197 8.86 6.64 19.81; H198 9.37 9.61 19.18; H199 10.09 8.73 20.53; H200 8.34 9.00 20.49; H201 11.26 5.57 19.47; H202 13.19 5.70 17.61; H203 12.42 7.54 15.75"}}], "not_searched": ["No attack on the inhibitor was searched, since none of the usual sorts suits it and this precursor.", "The clean face's reaction Ru(EtCp)₂ → Ru(EtCp)* + EtCp* wasn't searched here."], "rates": {"celsius": [150, 250, 350], "gas_pressure_Pa": 10, "log10_collisions_with_a_site_per_second": [4.2, 4.1, 4.1], "the_whole_molecule": {"vibrations": "estimated", "entropy_of_adsorption_J_per_mol_K_at_250_C_and_1_bar": -198, "desorption": {"log10_prefactor_per_second_at_250_C": 18.2, "arrhenius_activation_energy_eV_at_250_C": {"r²SCAN+rVV10": 0.91, "rev-vdW-DF2": 0.74, "optB88-vdW": 1.08}, "log10_rate_constant_per_second": {"r²SCAN+rVV10": [7.4, 9.5, 10.9], "rev-vdW-DF2": [9.4, 11.1, 12.3], "optB88-vdW": [5.4, 7.8, 9.5], "spread": [4.0, 3.3, 2.8]}}, "log10_share_of_sites_taken_if_it_did_not_react": {"r²SCAN+rVV10": [-3.2, -5.4, -6.8], "rev-vdW-DF2": [-5.3, -7.0, -8.2], "optB88-vdW": [-1.2, -3.7, -5.4], "spread": [4.1, 3.3, 2.8]}}, "reactions": [{"equation": "Ru(EtCp)₂ → C₁₄H₁₇Ru* + H*, by C–H scission", "note": "By r²SCAN+rVV10 at 150 °C its H could return within a second, so its rate holds only if that H is carried off.", "vibrations": "estimated", "over_its_transition_state_from_the_bound_molecule": {"log10_prefactor_per_second_at_250_C": 12.4, "arrhenius_activation_energy_eV_at_250_C": {"r²SCAN+rVV10": 0.86, "rev-vdW-DF2": 1.05, "optB88-vdW": 1.18}, "log10_rate_constant_per_second": {"r²SCAN+rVV10": [2.2, 4.1, 5.5], "rev-vdW-DF2": [-0.2, 2.2, 3.9], "optB88-vdW": [-1.6, 1.0, 2.9], "spread": [3.8, 3.1, 2.6]}}, "log10_reverse_rate_constant_per_second": {"r²SCAN+rVV10": [5.5, 6.9, 7.9], "rev-vdW-DF2": [6.5, 7.8, 8.6], "optB88-vdW": [6.5, 7.8, 8.6], "spread": [1.0, 0.9, 0.7]}, "log10_chance_that_a_colliding_molecule_reacts_before_it_leaves": {"r²SCAN+rVV10": [-5.2, -5.4, -5.4], "rev-vdW-DF2": [-9.6, -8.9, -8.4], "optB88-vdW": [-7.0, -6.8, -6.6], "spread": [4.4, 3.5, 3.0]}, "log10_rate_per_site_per_second": {"r²SCAN+rVV10": [-1.1, -1.3, -1.4], "rev-vdW-DF2": [-5.4, -4.8, -4.3], "optB88-vdW": [-2.8, -2.7, -2.5], "spread": [4.3, 3.5, 2.9]}}]}}, "run_times": ["annealing of the layer with the learned potential PET-MAD and D3(BJ), 2 runs (170 to 184 atoms): 493 to 916 s each on 16 vCPUs (AMD EPYC).", "search for the precursor's poses on the layer with the learned potential PET-MAD and D3(BJ), 2 runs (203 to 217 atoms): 1,095 to 1,450 s each on 16 vCPUs (AMD EPYC).", "search for the precursor's reaction in the layer with the learned potential PET-MAD and D3(BJ), 2 runs (203 to 217 atoms): 3,003 to 3,860 s each on 16 vCPUs (AMD EPYC).", "r²SCAN+rVV10 relaxation of a molecule in the DFT code, with the learned potential PET-MAD choosing the steps (33 atoms): 253 s on 16 vCPUs (AMD EPYC).", "r²SCAN+rVV10 single point of a molecule in the DFT code, with a search for lower electronic states (33 atoms): 33 s on 16 vCPUs (AMD EPYC).", "r²SCAN+rVV10 relaxation, with the learned potential PET-MAD choosing the steps, 11 runs (170 to 217 atoms): 81 to 1,320 s each on 16 vCPUs (AMD EPYC, Intel Xeon).", "anneals by molecular dynamics, and relaxations with a learned potential, and not DFT, 6 runs (203 to 217 atoms): 157 to 197 s each on one shared H100.", "r²SCAN+rVV10 single point, with a search for lower electronic states, 8 runs (170 to 217 atoms): 1,887 to 5,558 s each on 16 vCPUs (AMD EPYC, Intel Xeon).", "r²SCAN+rVV10 search for a saddle in the DFT code, with the learned potential PET-MAD choosing the steps, 3 runs (203 to 217 atoms): 509 to 1,762 s each on 16 vCPUs (Intel Xeon).", "rev-vdW-DF2 single point, with a search for lower electronic states, 8 runs (170 to 217 atoms): 788 to 3,453 s each on 16 vCPUs (AMD EPYC, Intel Xeon).", "optB88-vdW single point, with a search for lower electronic states, 8 runs (170 to 217 atoms): 835 to 2,171 s each on 16 vCPUs (AMD EPYC, Intel Xeon).", "rev-vdW-DF2 single point of a molecule in the DFT code, with a search for lower electronic states (33 atoms): 31 s on 16 vCPUs (Intel Xeon).", "optB88-vdW single point of a molecule in the DFT code, with a search for lower electronic states (33 atoms): 23 s on 16 vCPUs (AMD EPYC)."]}